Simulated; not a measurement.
{"formula": "Cs2KHfOF5", "space_group": "I4mm", "property": "Bader charges", "method": {"name": "r²SCAN, with Bader's analysis of the density", "program": "our DFT code", "known_error": "In our tests on over 100 crystals, our DFT code's and VASP's mean charges of an element differed by 0.01 e in the median, and by about 0.3 e at most, in perchlorates, where our DFT code's match a calculation with all the electrons."}, "notes": ["A Bader charge is not an oxidation state: in a salt it's usually smaller, and in an alloy it also counts how the atoms share the space.", "Our own script averages the atoms' charges, and gives any maximum of the density on a bond between two like atoms of a non-metal or metalloid to those atoms.", "The values leave out spin–orbit coupling.", "The remaining notes are on the crystal's structure and ground state.", "The gap of a halide in r²SCAN is typically 25 to 35% too narrow, by our tests."], "structure": {"cell": {"a": 6.53, "c": 9.342}, "sites": [["Cs", "4b", 0, 0.5, 0], ["K", "2a", 0, 0, 0.2427], ["Hf", "2a", 0, 0, 0.7622], ["O", "2a", 0, 0, 0.9621], ["F", "2a", 0, 0, 0.527], ["F", "8c", 0.2205, 0.2205, 0.7379]], "relaxed_in": "r²SCAN", "starting_structure": "a calculated one from the Alexandria database"}, "values": {"mean_charges_e": {"Cs": 0.91, "K": 0.89, "Hf": 2.75, "O": -1.32, "F": -0.82}, "mean_basin_volumes_Å3": {"Cs": 35.2, "K": 18.4, "Hf": 10.1, "O": 18.9, "F": 16.3}}, "ground_state": {"method": "r²SCAN", "program": "our DFT code", "energy_above_hull_meV_per_atom": 4, "magnetic_order": "none"}, "run_times": {"this_property": ["Our DFT code, r²SCAN single point with Bader charges (10 atoms, 200 k-points): 17 s on 4 vCPUs (Intel Xeon)."]}}